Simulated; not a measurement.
{"formula": "Rb2CeNpS6", "space_group": "Fm-3m", "property": "band gap", "method": {"name": "HSE06, without phonons or spin–orbit coupling", "program": "dft", "known_error": "We have no test on such magnets, and in our tests on four magnetic dioxides of actinides HSE06 missed the measured gap by 0.3 eV on average."}, "notes": ["Whether the gap is direct is judged in the zone of the magnetic cell, which is twice as large as the crystal's primitive cell and folds its bands.", "Spin–orbit coupling, which is left out, splits a partly filled f shell, and may change this gap markedly.", "The remaining notes are on the crystal's structure and ground state.", "r²SCAN leaves the 4f electron of trivalent Ce at the Fermi level, which can make an insulator a metal. A partly filled 4f shell has several states in r²SCAN, and a calculation can end in one that is up to 0.1 eV per atom above the lowest.", "A partly filled 5f shell has several states in r²SCAN, and a calculation can end in one that is up to 0.1 eV per atom above the lowest, with another gap and another ranking of the magnetic orders.", "The ground state's moments on neptunium are the spins alone, without the orbital moments that spin–orbit coupling brings. The real moments on neptunium, and their order, may be quite different, or they may vanish.", "r²SCAN puts the filled 5f levels of neptunium too high and the empty ones too low, so the real gap may be much wider than r²SCAN's.", "r²SCAN+rVV10 can choose the wrong magnetic order, or give one to a crystal that really has none."], "caution": "The crystal's structure or ground state is in some doubt; see the notes after the results.", "structure": {"cell": {"a": 10.404}, "sites": [["Rb", "8c", 0.25, 0.25, 0.25], ["Ce", "4a", 0, 0, 0], ["Np", "4b", 0.5, 0.5, 0.5], ["S", "24e", 0.2577, 0, 0]], "relaxed_in": "r²SCAN+rVV10", "starting_structure": "a calculated one from the Alexandria database"}, "values": {"band_gap_eV": 0.8, "gap_type": "direct", "least_direct_gap_eV": 0.8, "band_gap_with_spin_orbit_eV": null}, "ground_state": {"method": "r²SCAN+rVV10", "program": "dft", "energy_above_hull_meV_per_atom": 146, "band_gap_eV": 0.47, "band_gap_with_spin_orbit_eV": 0.34, "magnetic_order": "antiferromagnetic"}, "notes_on_the_results": {"notes": ["HSE06 with spin–orbit coupling isn't set up here for magnets. The change that the coupling makes in r²SCAN+rVV10 would leave a gap of 0.67 eV, but what it does to this partly filled shell there needn't hold in HSE06.", "The remaining notes are on the crystal's structure and ground state.", "Its Ce comes out tetravalent, with no moment, which is doubtful in a compound without N, O, F or Cl: in our tests Ce was trivalent in all 30 such compounds that had a gap and a measured structure, though most of their formulas ask for that. So the real crystal, if it exists, may have moments on Ce, and then a narrower gap or none, whatever the method's usual error."]}, "run_times": {"this_property": ["HSE06 single point with band energies (20 atoms, 16 k-points, bands at 2 k-points, spin-polarised): 5.8 min on 16 vCPUs (Intel Xeon).", "HSE06 single point with band energies (20 atoms, 16 k-points, bands at 2 k-points, spin-polarised): 3.9 min on 32 vCPUs (Intel Xeon).", "PBEsol+U single point, 2 runs (20 atoms, 4 k-points, spin-polarised): 26 to 74 s each on 4 vCPUs (Intel Xeon).", "PBEsol+U search for the lowest filling of the orbitals (20 atoms, 4 k-points, spin-polarised, light settings): 85 s on 4 vCPUs (Intel Xeon).", "Together these used 3.8 vCPU-hours."]}}